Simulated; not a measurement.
{"formula": "Ba3Al(BO3)3", "space_group": "R-3", "property": "electric field gradients and quadrupole couplings", "method": {"name": "r²SCAN", "program": "dft", "known_error": "In our tests on 74 crystals, 83 quadrupole couplings of various elements lay typically 10% from the measured ones, and within 25% four times in five, though small ones can be far off."}, "notes": ["The gradients are for atoms at rest. Vzz is the tensor's principal value of largest size. A coupling is the size of eQVzz/h, for the isotope's tabulated quadrupole moment Q (Stone, IAEA, INDC(NDS)-0833, 2021). A site's number counts its element's sites in the structure's order.", "The remaining notes are on the crystal's structure and ground state.", "The gap in r²SCAN is typically 20 to 30% too narrow, by our tests."], "caution": "Some of these results are doubtful; see the notes after them.", "values": {"sites": {"Ba": {"Vzz_1e21_V_per_m2": -12.3, "asymmetry": 0.54, "isotope": "137Ba", "quadrupole_coupling_size_MHz": 70.1, "highest_NQR_line_MHz": 36.7}, "Al1": {"Vzz_1e21_V_per_m2": -0.54, "asymmetry": 0.0, "Vzz_axis": "along c", "isotope": "27Al", "quadrupole_coupling_size_MHz": 1.92, "highest_NQR_line_MHz": 0.575}, "Al2": {"Vzz_1e21_V_per_m2": -0.45, "asymmetry": 0.0, "Vzz_axis": "along c", "isotope": "27Al", "quadrupole_coupling_size_MHz": 1.6, "highest_NQR_line_MHz": 0.481}, "B": {"Vzz_1e21_V_per_m2": 2.75, "asymmetry": 0.09, "isotope": "11B", "quadrupole_coupling_size_MHz": 2.7, "highest_NQR_line_MHz": 1.35}, "O1": {"Vzz_1e21_V_per_m2": -6.41, "asymmetry": 0.51, "isotope": "17O", "quadrupole_coupling_size_MHz": 3.97, "highest_NQR_line_MHz": 1.14}, "O2": {"Vzz_1e21_V_per_m2": -7.64, "asymmetry": 0.65, "isotope": "17O", "quadrupole_coupling_size_MHz": 4.73, "highest_NQR_line_MHz": 1.32}, "O3": {"Vzz_1e21_V_per_m2": -6.35, "asymmetry": 0.98, "isotope": "17O", "quadrupole_coupling_size_MHz": 3.93, "highest_NQR_line_MHz": 1.04}}}, "structure": {"cell": {"a": 12.593, "c": 9.005}, "sites": [["Ba", "18f", 0.0377, 0.4717, 0.3012], ["Al", "3a", 0, 0, 0], ["Al", "3b", 0, 0, 0.5], ["B", "18f", 0.051, 0.173, 0.2333], ["O", "18f", 0.0153, 0.2562, 0.1935], ["O", "18f", 0.0268, 0.8914, 0.1315], ["O", "18f", 0.044, 0.1422, 0.3821]], "relaxed_in": "r²SCAN", "starting_structure": "a guess, made by putting other elements into another crystal's structure, and relaxing or resizing it with learned potentials"}, "ground_state": {"method": "r²SCAN", "program": "dft", "energy_above_hull_meV_per_atom": 2, "magnetic_order": "none"}, "notes_on_the_results": {"notes": ["By Löwdin's projections, Al1's p orbital along the axis of Vzz holds 0.40 electrons, and the two across it 0.40 each on average; Al2's p orbital along the axis of Vzz holds 0.41 electrons, and the two across it 0.44 each on average. These counts move charge from anions to cations, so they compare only between sites with like neighbours, and to about 0.03 electron. In our tests an imbalance of under 0.2 electron followed the gradient poorly.", "Where the asymmetry is near 1, Vzz's sign and axis say little."]}, "run_times": {"this_property": ["r²SCAN single point with electric field gradients (32 atoms, 100 k-points): 8 s on 16 vCPUs (AMD EPYC).", "r²SCAN single point (32 atoms, 100 k-points): 10 s on 16 vCPUs (AMD EPYC).", "Together these used 4.8 vCPU-minutes."]}}